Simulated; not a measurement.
{"formula": "YNbO4", "space_group": "P2/c", "property": "elastic stiffness", "method": {"name": "r²SCAN, from the stresses under strains of about 1% with the atoms relaxed, at 0 K", "program": "dft", "known_error": "In our tests of r²SCAN on semiconductors and insulators without moments, the bulk modulus was typically 6% from the measured one (167 crystals), and the shear modulus 4%, mostly too high (57)."}, "notes": ["The constants are the independent ones, in Voigt's notation, with x along a and y in the plane of a and b.", "The first three moduli are a polycrystal's, as Hill's means of Reuss's and Voigt's bounds, and they give the sound speeds and the Debye temperature. The hydrostatic bulk modulus is a single crystal's, in the limit of zero pressure. The minimum conductivity is Cahill's estimate of what vibrations alone would carry in the same solid fully disordered, at high temperature, and isn't the crystal's.", "An elastically stable crystal can still have unstable vibrations.", "The remaining notes are on the crystal's structure and ground state.", "In a wide-gap oxide of Ti, V, Nb, Ta, Mo or W, the gap in r²SCAN is typically 0 to 15% below the measured edge of absorption, by our tests."], "values": {"bulk_modulus_GPa": 162, "shear_modulus_GPa": 69.9, "young_modulus_GPa": 183, "poisson_ratio": 0.31, "elastically_stable": true, "elastic_constants_GPa": {"C11": 323, "C12": 99.0, "C13": 125, "C22": 215, "C23": 103, "C33": 300, "C44": 62.2, "C55": 59.6, "C66": 65.3, "C15": 21.1, "C25": 4.6, "C35": -1.0, "C46": -2.3}, "density_g_per_cm3": 5.57, "hydrostatic_bulk_modulus_GPa": 158, "bulk_modulus_bounds_GPa": [158, 166], "shear_modulus_bounds_GPa": [68.3, 71.5], "universal_anisotropy_index": 0.29, "bulk_over_shear_modulus": 2.32, "young_moduli_along_x_y_z_GPa": [247, 168, 228], "linear_compressibilities_along_x_y_z_per_TPa": [1.55, 3.19, 1.59], "longitudinal_sound_speed_km_per_s": 6.77, "transverse_sound_speed_km_per_s": 3.54, "mean_sound_speed_km_per_s": 3.96, "debye_temperature_K": 512, "minimum_lattice_thermal_conductivity_W_per_m_K": 1.5}, "measured": ["Measured on YNbO4 (β-fergusonite, C2/c): density 5.57 g/cm³ (calculated from cell).", "Measured on YNbO4 (C2/c): density 5.52 g/cm³."], "structure": {"cell": {"a": 5.106, "b": 5.43, "c": 5.313, "beta": 95.66}, "sites": [["Y", "2e", 0, 0.2408, 0.25], ["Nb", "2f", 0.5, 0.7039, 0.25], ["O", "4g", 0.2533, 0.0792, 0.5948], ["O", "4g", 0.2639, 0.4401, 0.9802]], "relaxed_in": "r²SCAN", "starting_structure": "a calculated one from the Alexandria database"}, "ground_state": {"method": "r²SCAN", "program": "dft", "energy_above_hull_meV_per_atom": 0, "magnetic_order": "none"}, "run_times": {"this_property": ["r²SCAN relaxation in a fixed cell for the elastic constants, 9 runs (12 atoms, 126 k-points): from 11 s to 15 s (both of those: 6 steps) on 16 vCPUs (AMD EPYC), summing to 1.9 min."]}}